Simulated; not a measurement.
{"formula": "Sc3Ga5O12", "space_group": "Ia-3d", "property": "point defect", "of": {"defect": "Si on Ga's site", "site": ["Ga", "24d", 0.375, 0, 0.25]}, "method": {"name": "r²SCAN supercell at one k-point, searched from several starting structures in PBEsol, corrected for its size, and set against HSE06's band edges", "program": "VASP 6.6.1, with our DFT code for the band edges and the permittivity, and pydefect 0.10.1 for the correction"}, "notes": ["The remaining notes are on the crystal's structure and ground state.", "The gap in r²SCAN is typically 20 to 30% too narrow, by our tests."], "caution": "Some of these results are doubtful; see the notes after them.", "values": {"host_band_gap_eV": 5.45, "stable_charges": [1, 0], "further_charges_may_be_stable": true, "transition_levels": [{"charges": "+1/0", "above_valence_band_eV": 4.97, "below_conduction_band_eV": 0.47, "kind": "electron localised at the defect"}], "formation_energy_with_fermi_level_at_valence_band_top_eV": {"+1": -4.05, "0": 0.92}, "formation_energy_with_fermi_level_in_mid_gap_eV": -1.33, "growth_for_these_energies": {"favours_the_defect": "most", "chemical_potentials_from_elements_at_0_K_eV": {"Si": -2.56, "Ga": -0.18}, "in_equilibrium_with": ["the phases into which the crystal would decompose, in its place", "solid Ga₂O₃ from the Materials Project", "solid ScGaO₃ from the Materials Project", "solid GaO from our own calculations", "solid Sc₂Si₂O₇ from the Materials Project"]}, "unpaired_electrons": {"+1": 0, "0": 1}, "capture_of_a_carrier": {"charge_before": 0, "captures": "hole", "zero_phonon_line_eV": 4.97, "relaxation_energy_eV": 0.82, "mean_phonon_energy_meV": 67, "huang_rhys_factor": 12.2, "classical_barrier_to_nonradiative_capture_eV": 5.3, "emission_peak_if_radiative_eV": 4.16, "emission_width_at_300_K_eV": 0.59}}, "structure": {"cell": {"a": 11.95}, "sites": [["Sc", "24c", 0.125, 0, 0.25], ["Ga", "16a", 0, 0, 0], ["Ga", "24d", 0.375, 0, 0.25], ["O", "96h", 0.0242, 0.0596, 0.6519]], "relaxed_in": "r²SCAN", "starting_structure": "a calculated one from the Alexandria database"}, "ground_state": {"method": "r²SCAN", "program": "our DFT code", "energy_above_hull_meV_per_atom": 51, "magnetic_order": "none"}, "notes_on_the_results": {"notes": ["Charges from +1 to −1 were calculated, in a supercell of 80 atoms whose images lie 10.3 Å apart. There, at one mean-value k-point, away from Γ, VASP relaxed eleven defect structures with PBEsol, and then, with r²SCAN, the best at each charge that the defect held. A relaxation stops, often at its first step in the second functional, once it is predicted to gain under 4 meV more in the first or 8 meV in the second, and that gain is counted. One that runs out of steps may have up to 50 meV left. The size correction (after Kumagai and Oba) uses a static permittivity of 21. Of two sites it is on the one that is lowest at a charge of +1, by 0.86 eV in PBEsol. Its other charges were started only there, and on another site its levels may differ.", "Aligned by the mean electrostatic potential, HSE06's valence-band top lies 0.73 eV below r²SCAN's, and its conduction-band bottom 0.48 eV above r²SCAN's, whose gap is 4.23 eV with the supercell's settings. Unless it is said below, a deep level stays put while those edges move, so its depth changes by that edge's shift.", "At the level (+1/0) the electron is localised on a single Sc (one with 8 O neighbours). Its energy is taken from the orbital that it fills, in the distorted cell with that orbital empty, since r²SCAN would spread it out, and moves with the conduction-band bottom from r²SCAN to HSE06. It isn't known whether the defect can turn negative, since no starting structure put a second electron into the first one's distortion.", "At a charge of +1, it has 4 O at 1.63 Å, where Ga had 4 O at 1.83 Å. At a charge of 0 the defect has the localised electron. 80% of its orbital is on one Sc. The Sc's 8 bonds to O, of 2.24 to 2.32 Å, lengthen by between 0.03 and 0.10 Å.", "These energies put the crystal 51 meV per atom above its competing phases of other formulas, so it is taken as level with them, which narrows the chemical potentials' range or fixes them.", "At a charge of 0 the defect can capture a hole from the valence-band top, which frees 4.97 eV. The atoms then move, by 1.3 amu^½ Å in mass-weighted distance, and give 0.82 eV to phonons, so the emission peaks at 4.16 eV. Of that relaxation, 0.40 eV is the correction for the cell's size, mostly for the ions' polarisation beyond it. The motion and its forces are only those within the cell. By the forces that set off that motion, the phonons' mean energy is 67 meV, and so the Huang–Rhys factor is 12. That makes the band 0.55 eV wide at half its height in the cold, and 0.59 eV at 300 K. The two states' parabolas cross 5.3 eV up, which is the classical barrier to capture without light. Any error in HSE06's gap passes into these energies. Stiff modes rule the phonons' mean energy, so the Huang–Rhys factor is a lower bound. The hole is taken from its band's edge, though by this method it first traps itself in this crystal, by 0.66 eV, which would lower the zero-phonon line by as much. In our tests in GaN, this method's emission peaks were 0.15 to 0.9 eV too low.", "By this method an electron also traps itself in the perfect crystal, by 0.24 eV, so no more than the rest of its depth binds it to the defect.", "With the Fermi level at the valence-band top, the formation energy is 7.70 eV at a charge of −1. By these runs that charge is never stable, and in a larger cell the defect may not keep it.", "O₂ is taken as no richer than at 1000 K and 1 bar, and all else is at 0 K. With the Fermi level less than 4.05 eV above the valence-band top its energy is below zero, so it would form until it had pushed the Fermi level back. No growth is in equilibrium with so unstable a crystal. Its own atoms' chemical potentials are on average 0.05 eV higher than those that are used, and one element's may be many times that, which would shift the formation energies, but not the levels.", "Only the nearest neighbours are listed, so longer bonds may be left out. HSE06 often makes so wide a gap too narrow, by a few tenths of an eV or, in the widest, by over 2 eV, so levels may lie further from one edge or both than is given, and one just inside the true gap may be missed. The edges' error also passes into the formation energies of charged states, and of those with a shallow or localised carrier."], "on_the_method": {"known_error": "Twenty donors' levels were 0.15 eV from measured ones on average, but the seven deeper than 0.1 eV were 0.4 off and the worst 1.4; formation energies were 0.5 eV off for Schottky and Frenkel pairs, nearly all in halides, and a like calculation of neutral oxygen vacancies was 0.8 eV off."}}, "run_times": {"this_property": ["Our DFT code, r²SCAN single point (80 atoms, 3×3×3 k-mesh): 19 s on 4 vCPUs (Intel Xeon 6975P-C).", "Our DFT code, HSE06 single point (80 atoms, 2×2×2 k-mesh): 4.2 min on 16 vCPUs (Intel Xeon).", "Our DFT code, r²SCAN single point with band energies (80 atoms, 3×3×3 k-mesh, bands at 4 k-points): 25 s on 4 vCPUs (Intel Xeon 6975P-C).", "Our DFT code, r²SCAN DFPT Γ-point phonons, permittivity and Born charges with their ground state (80 atoms, 3×3×3 k-mesh, further k-points of its own for the field's response): 11 s on one H100 GPU.", "pydefect, finite-size charge corrections, 16 runs: 2 to 4 s each on 4 vCPUs (AMD EPYC), summing to 36 s.", "Its runs, timed or not, include those on the perfect crystal, and any on an element, but not those behind its hull of competing phases."]}}